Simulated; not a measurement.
{"formula": "ZnMnCr2F8", "space_group": "C2/m", "property": "effective masses", "method": {"name": "r²SCAN+U without spin–orbit coupling or phonons, as the bare bands' conductivity masses, averaged over each edge's carriers at 300 K", "program": "The DFT code and BoltzTraP2 26.3.1"}, "notes": ["A carrier's mass is the harmonic mean over directions.", "The distance to the next band is the least at one k-point, among the states within 0.1 eV of the edge.", "A density-of-states mass is that of one band with both spins which would hold as many carriers.", "The moments are held in their order, which a real crystal may have lost at 300 K. Another order, even of nearly the same energy, can halve or double a heavy mass.", "Values are capped at 50 mₑ. A heavier mass is only rough, and the interpolation's noise can make it far too light.", "These masses can depend strongly on the U, and with the same U two codes differed by a quarter in one of our tests. Real carriers in such a crystal may hop as small polarons, which are left out.", "Coordinates of k are in the reciprocal axes of the conventional cell.", "The remaining notes are on the crystal's structure and ground state.", "In our tests on five chlorides and bromides, the gap in r²SCAN with a U was up to 1.5 eV too narrow. We have tested no fluoride, whose gap may be several eV too narrow.", "r²SCAN+U can choose the wrong magnetic order, or give one to a crystal that really has none."], "caution": "Some of these results are doubtful; see the notes after them.", "values": {"electron_mass_mₑ": 0.59, "electron_masses_by_direction_mₑ": {"at 19° from [10−1]": 0.56, "along b": 0.58, "at 18° from [101]": 0.62}, "electron_density_of_states_mass_mₑ": 0.46, "effective_density_of_conduction_states_at_300_K_per_cm3": 7.9e+18, "conduction_bottom_at": "Γ", "distance_to_the_next_conduction_band_of_its_spin_eV": 0.4, "distance_to_the_conduction_bottom_of_the_other_spin_eV": 0.02, "hole_mass_mₑ": 46, "hole_masses_by_direction_mₑ": {"along b": 28, "at 20° from [10−1]": 42, "at 19° from [101]": "over 50"}, "hole_density_of_states_mass_mₑ": 26, "effective_density_of_valence_states_at_300_K_per_cm3": 3.4e+21, "valence_top_at": "near k = (0.44, 0.5, −0.28)", "distance_to_the_next_valence_band_of_its_spin_eV": 0.01, "distance_to_the_valence_top_of_the_other_spin_eV": 1.9}, "structure": {"cell": {"a": 6.852, "b": 6.616, "c": 6.707, "beta": 94.84}, "sites": [["Zn", "2a", 0, 0, 0], ["Mn", "2c", 0, 0, 0.5], ["Cr", "4i", 0.4958, 0, 0.2455], ["F", "4i", 0.2893, 0, 0.0203], ["F", "4i", 0.3018, 0, 0.5256], ["F", "8j", 0.0004, 0.1976, 0.2418]], "relaxed_in": "r²SCAN+U (U = 1.7 eV on Mn and 1 eV on Cr)", "starting_structure": "a calculated one from the Alexandria database"}, "ground_state": {"method": "r²SCAN+U", "program": "dft", "energy_above_hull_meV_per_atom": 45, "magnetic_order": "ferrimagnetic", "kind_of_order_is_decided_in_this_method": false}, "notes_on_the_results": {"notes": ["Holes, whose edge lies at a point near k = (0.44, 0.5, −0.28): 28.1 mₑ along b, 41.5 at 20° from [10−1] and 170 at 19° from [101], with a harmonic mean of 45.8. Their density-of-states mass, that of one band with both spins which would hold as many carriers as all their valleys do, is 26.3 mₑ. At the edge's own wavevector, the next band of its spin lies 0.09 eV lower. Among the states within 0.1 eV of the edge, that vertical distance falls to about 0.01 eV. The other spin's edge lies about 1.90 eV lower.", "The gap of these bands, 1.89 eV, is well under HSE06's, 3.25, but HSE06 can overstate the gaps of such compounds, so either may be the nearer.", "The remaining notes are on the crystal's structure and ground state.", "The magnetic order is undecided, since the lowest states are too close to rank with confidence.", "The gap depends on the order: in r²SCAN+U and on the same k-points, another state, with opposed spins and no net moment, has a gap that is 0.06 eV wider."], "on_the_method": {"known_error": "We have no test on magnets or on bands as narrow as its holes', whose masses depend strongly on the functional and the U, and whose real carriers often hop as small polarons."}}, "run_times": {"this_property": ["r²SCAN+U single point with band energies, 6 runs (12 atoms, 256 k-points, spin-polarised): from 10 s (bands at 1 k-point) to 23 s (bands at 320 k-points) on 16 vCPUs (AMD EPYC), summing to 1.7 min.", "BoltzTraP2, band interpolation and Boltzmann transport (12 atoms, 5 bands, 548 irreducible k-points): 10 s on 4 vCPUs (AMD EPYC).", "Together these used 28 vCPU-minutes."]}}